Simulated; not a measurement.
{"formula": "Pd2Pt4In2B", "space_group": "I4/mmm", "property": "electric field gradients and quadrupole couplings", "method": {"name": "r²SCAN", "program": "our DFT code", "known_error": "These runs use's own PAW data, which differ from the ground state's."}, "notes": ["The gradients are for atoms at rest. Vzz is the tensor's principal value of largest size. A coupling is the size of eQVzz/h, for the isotope's tabulated quadrupole moment Q (Stone, IAEA, INDC(NDS)-0833, 2021).", "Spin–orbit coupling is left out, which can move the gradients at and beside Pt and In. In our tests it moved some heavy elements' by next to nothing, and Bi's in Bi₂Se₃ by over half.", "We haven't compared a gradient at Pt with measurement, so the known error doesn't cover it."], "caution": "Some of these results are doubtful; see the notes after them.", "values": {"sites": {"Pd": {"Vzz_1e21_V_per_m2": -3.82, "asymmetry": 0.0, "isotope": "105Pd", "quadrupole_coupling_size_MHz": 61.0, "highest_NQR_line_MHz": 18.3}, "Pt": {"Vzz_1e21_V_per_m2": -10.4, "asymmetry": 0.52, "Vzz_axis": "at right angles to c (towards a neighbouring B)"}, "In": {"Vzz_1e21_V_per_m2": -1.83, "asymmetry": 0.0, "isotope": "115In", "quadrupole_coupling_size_MHz": 34.1, "highest_NQR_line_MHz": 5.68}, "B": {"Vzz_1e21_V_per_m2": 0.67, "asymmetry": 0.0, "isotope": "11B", "quadrupole_coupling_size_MHz": 0.653, "highest_NQR_line_MHz": 0.326}}}, "structure": {"cell": {"a": 5.742, "c": 8.378}, "sites": [["Pd", "4e", 0, 0, 0.2555], ["Pt", "8h", 0.2556, 0.2556, 0], ["In", "4d", 0, 0.5, 0.25], ["B", "2a", 0, 0, 0]], "relaxed_in": "r²SCAN", "starting_structure": "a calculated one from the Alexandria database"}, "ground_state": {"method": "r²SCAN", "program": "our DFT code", "energy_above_hull_meV_per_atom": 0, "magnetic_order": "none"}, "notes_on_the_results": {"notes": ["By Löwdin's projections in our DFT code, Pt's d orbitals hold 9.01 electrons, and dxy + dx²−y² − (dxz + dyz)/2 − dz² is +0.22, with z along the axis of Vzz. These counts move charge from anions to cations, so they compare only between sites with like neighbours, and to about 0.03 electron. A positive imbalance makes Vzz more positive, but uneven p orbitals, which aren't counted, often outweigh it.", "The gradient at Pd and Pt is what is left of large parts that cancel. In our repeats of gradients over 0.3 × 10²¹ V/m² that passed our other checks, our DFT code's and VASP's sizes differed by over a quarter at 3 of 36 sites of Pd.", "At Pd, In and B, a coarser mesh of k-points may change the gradient by up to a quarter, or by 0.04 × 10²¹ V/m² where it is small."]}, "run_times": {"this_property": ["Our DFT code, r²SCAN single point with electric field gradients (9 atoms, 14×14×14 k-mesh): 68 s on 4 vCPUs (Intel Xeon).", "Our DFT code, r²SCAN single point with electric field gradients on a coarser k-mesh as a check (9 atoms, 11×11×11 k-mesh): 18 s on 4 vCPUs (Intel Xeon).", "Our DFT code, r²SCAN single point (9 atoms, 576 k-points): 22 s on 4 vCPUs (AMD EPYC).", "Together these used 7.2 vCPU-minutes."]}}